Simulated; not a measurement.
{"formula": "BaAu2SnSb", "space_group": "I-4m2", "property": "Mössbauer parameters", "of": {"nucleus": "119Sn"}, "method": {"name": "r²SCAN+rVV10", "program": "dft", "known_error": "In our tests its isomer shifts missed 27 measured ones by 0.12 mm/s on average, and its splittings were typically a quarter off, and too large for tin(II)."}, "notes": ["The parameters are for atoms at rest. Velocities are for the γ ray of 23.87 keV. The splitting has the sign of eQVzz, for the excited level's tabulated quadrupole moment Q of −132 mb (Stone, IAEA, INDC(NDS)-0833, 2021).", "The isomer shift is against CaSnO₃ or SnO₂, from the density at the nucleus by a straight line that is fitted to the measured shifts of 27 sites. How well it ranks similar crystals hasn't been tested.", "Spin–orbit coupling is left out, which can move the gradients at and beside Au, Sn and Sb. In our tests it moved some heavy elements' by next to nothing, and Bi's in Bi₂Se₃ by over half."], "structure": {"cell": {"a": 4.759, "c": 11.637}, "sites": [["Ba", "2a", 0, 0, 0], ["Au", "4e", 0, 0, 0.3827], ["Sn", "2c", 0, 0.5, 0.25], ["Sb", "2d", 0, 0.5, 0.75]], "relaxed_in": "r²SCAN+rVV10", "starting_structure": "a calculated one from the Alexandria database"}, "values": {"sites": {"Sn": {"isomer_shift_mm_per_s": 2.47, "quadrupole_splitting_mm_per_s": 1.64, "Vzz_1e21_V_per_m2": -19.8, "asymmetry": 0, "Vzz_axis": "along c"}}}, "ground_state": {"method": "r²SCAN+rVV10", "program": "dft", "energy_above_hull_meV_per_atom": 94, "magnetic_order": "none"}, "notes_on_the_results": {"notes": ["By Löwdin's projections, Sn's valence shell holds 1.62 s and 2.67 p electrons, of which the p orbital along the axis of Vzz holds 1.08 electrons, and the two across it 0.79 each on average. These counts move charge from anions to cations, so they compare only between sites with like neighbours, and to about 0.03 electron. In our tests such counts followed large changes of a gradient, but not always those of about 10%. In a few test crystals an s electron was worth about +3.6 mm/s of shift, and a p electron −0.4."]}, "run_times": {"this_property": ["r²SCAN+rVV10 single point with electric field gradients (5 atoms, 3,087 k-points): 12 s on 16 vCPUs (AMD EPYC).", "r²SCAN+rVV10 single point with electric field gradients (5 atoms, 1,600 k-points): 56 s on 4 vCPUs (Intel Xeon).", "r²SCAN+rVV10 single point (5 atoms, 864 k-points): 52 s on 4 vCPUs (Intel Xeon).", "Together these used 10 vCPU-minutes."]}}